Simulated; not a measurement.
{"formula": "BaNb4O11", "space_group": "P6_322", "property": "surface energy and band edges", "of": {"face": "(1 1 -2 0)", "termination": "2 O, with half a plane of O at 0.82 Å, 2 Nb at 1.29 Å, NbO2 at 1.47 Å and 2 O at 1.78 Å beneath it as cut"}, "method": {"name": "r²SCAN on a slab", "program": "dft"}, "notes": ["The cut isn't flat, but goes round some atoms.", "The cut breaks 10.2 Nb–O (1.98 to 2.58 Å) and 2.9 Ba–O (2.61 Å) bonds per nm², for the two new faces together.", "The slab is bare and stoichiometric. A learned potential (PET-OMat) chose its cut and starting positions, from which r²SCAN relaxed it, with its middle held.", "The remaining notes are on the crystal's structure and ground state.", "In a wide-gap oxide of Ti, V, Nb, Ta, Mo or W, the gap in r²SCAN is typically 0 to 15% below the measured edge of absorption, by our tests."], "caution": "Some of these results are doubtful; see the notes after them.", "values": {"surface_energy_J_per_m2": null, "ionisation_energy_eV": null, "electron_affinity_eV": null}, "structure": {"cell": {"a": 6.335, "c": 12.458}, "sites": [["Ba", "2c", "1/3", "2/3", 0.25], ["Nb", "2d", "1/3", "2/3", 0.75], ["Nb", "6g", 0.6474, 0, 0], ["O", "4f", "1/3", "2/3", 0.0329], ["O", "6g", 0.2405, 0, 0], ["O", "12i", 0.0716, 0.437, 0.6519]], "relaxed_in": "r²SCAN", "starting_structure": "a calculated one from the Materials Project", "slab": {"atoms": 128, "thickness_A": 12.7, "surface_cell": {"a": 10.97, "b": 12.46, "gamma": 90.0}}}, "ground_state": {"method": "r²SCAN", "program": "dft", "energy_above_hull_meV_per_atom": 22, "magnetic_order": "none"}, "notes_on_the_results": {"notes": ["More than 3.5 Å below the face, neighbouring atoms move 0.7 Å against each other as the slab relaxes, so it may no longer be a piece of this crystal. So its figures are unreliable, and none is given as a value."], "on_the_method": {"known_error": "None applies, since it gives no value."}}, "run_times": {"this_property": ["The learned potential PET-OMat, first guess at the structure, which DFT may not use (32 atoms): 12 s on 4 vCPUs (AMD EPYC).", "The learned potential PET-OMat, screening and relaxations of candidate slabs, 5 runs: from 3.4 min (at most 128 atoms, 1 face) to 11 min (at most 128 atoms, 9 faces) on 16 vCPUs, summing to 35 min.", "r²SCAN single point, 12 runs: from 18 s (96 atoms, 2 k-points, cell with vacuum) to 7.4 min (128 atoms, 36 k-points, cell with vacuum) on 16 vCPUs (AMD EPYC), summing to 24 min.", "r²SCAN single point, 3 runs: from 35 s (64 atoms, 2 k-points, cell with vacuum) to 68 s (32 atoms, 48 k-points) on 4 vCPUs (AMD EPYC), summing to 2.5 min.", "r²SCAN single point, 2 runs (32 atoms): 21 s (32 k-points) and 35 s (40 k-points) on 4 vCPUs.", "r²SCAN single point, 2 runs (128 atoms, 4 k-points, cell with vacuum): 81 to 87 s each on 16 vCPUs (AMD EPYC).", "r²SCAN relaxation in a fixed cell, 5 runs (cell with vacuum): from 46 s (64 atoms, 6 k-points, 7 steps) to 3.5 min (192 atoms, 4 k-points, 9 steps) on 16 vCPUs (AMD EPYC), summing to 8.7 min.", "r²SCAN single point with band energies, 3 runs (cell with vacuum): from 1.7 min (96 atoms, 8 k-points, bands at 14 k-points) to 5.1 min (160 atoms, 8 k-points, bands at 14 k-points) on 16 vCPUs (AMD EPYC), summing to 12 min.", "r²SCAN single point with band energies, 2 runs (32 atoms, bands at 1 k-point): 18 s (18 k-points) and 21 s (32 k-points) on 4 vCPUs (AMD EPYC).", "HSE06 single point with band energies (32 atoms, 18 k-points, bands at 2 k-points): 55 s on 16 vCPUs (AMD EPYC).", "HSE06 single point, 2 runs (2 k-points, cell with vacuum): 48 s (64 atoms) and 2.0 min (96 atoms) on 16 vCPUs (AMD EPYC).", "r²SCAN relaxation in a fixed cell, 2 runs (128 atoms, 4 k-points, cell with vacuum): 2.4 min (8 steps) and 2.7 min (9 steps) on 16 vCPUs (AMD EPYC).", "Together these used 25 vCPU-hours.", "These runs were for 6 cuts of its faces together."]}}